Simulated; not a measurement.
{"material": "amorphous Sn₅₈Ga₂₂Al₂₀ oxide", "nominal_atomic_percent": {"Al": 7.17, "Ga": 7.89, "O": 64.16, "Sn": 20.79}, "how_its_cells_were_made": "The learned potential PET-MAD-S 1.6 cooled 6 melts of about 101 atoms (starting temperature 3200 to 3700 K) at 71 to 81 K/ps, with its pressure corrected to DFT's, to 45% of their starting temperature, and then to 300 K in a few ps. VASP, in r²SCAN+rVV10 without spin, then relaxed each glass's atoms and volume at 0 K. Springs kept the hot anions from pairing. So fast a quench leaves more disorder than a real glass has, and the composition may really crystallise or unmix.", "cell": "Number 3 of 6. One cell's values scatter about the glass's.", "atoms_in_the_cell": {"Al": 8, "Ga": 8, "O": 66, "Sn": 21}, "structure": {"method": "A learned potential's quench, last relaxed in r²SCAN+rVV10 by our DFT code.", "cubic_cell_side_angstrom": 10.727, "positions_angstrom": {"Al": [[5.68, 5.6, 10.21], [0.28, 6.97, 4.0], [4.99, 7.65, 8.36], [2.21, 7.56, 0.76], [8.07, 6.78, 5.33], [3.65, 2.98, 0.45], [2.11, 5.02, 5.2], [6.39, 8.86, 6.12]], "Ga": [[6.45, 3.44, 1.47], [7.32, 4.12, 4.43], [0.15, 6.44, 9.55], [10.58, 3.61, 7.37], [8.71, 4.8, 9.94], [8.79, 5.47, 2.24], [9.09, 2.06, 2.0], [4.52, 5.9, 6.06]], "O": [[6.14, 9.21, 8.05], [10.56, 8.54, 3.29], [9.83, 7.09, 5.33], [9.99, 10.18, 5.63], [0.42, 4.42, 5.73], [5.58, 7.2, 6.7], [9.47, 9.52, 8.43], [2.24, 9.67, 4.66], [8.05, 7.88, 6.96], [3.1, 3.05, 8.32], [7.16, 1.79, 1.98], [4.8, 9.3, 5.24], [5.67, 9.5, 2.07], [0.36, 2.07, 8.6], [1.25, 1.46, 4.23], [4.9, 7.39, 3.33], [0.67, 4.94, 8.42], [5.97, 4.08, 3.14], [6.19, 7.36, 9.68], [0.98, 10.57, 9.89], [9.05, 6.62, 9.32], [2.87, 5.59, 6.83], [1.66, 4.0, 3.5], [2.79, 3.23, 5.57], [9.0, 3.79, 8.34], [3.01, 1.38, 10.67], [8.2, 9.73, 2.43], [4.37, 5.97, 9.05], [7.25, 8.26, 4.68], [2.02, 6.8, 9.78], [3.89, 5.19, 4.49], [0.59, 7.7, 7.89], [8.29, 1.11, 8.03], [2.33, 4.03, 10.67], [7.78, 5.17, 5.97], [2.97, 9.04, 10.5], [5.92, 2.39, 7.99], [5.63, 6.06, 1.2], [5.21, 3.71, 0.11], [8.36, 7.22, 1.51], [8.06, 4.29, 0.95], [6.0, 0.46, 10.21], [6.95, 4.87, 9.21], [8.96, 1.14, 0.32], [7.27, 2.66, 5.65], [10.4, 5.14, 0.16], [6.94, 10.63, 6.2], [3.54, 8.56, 7.76], [2.59, 6.04, 1.66], [1.7, 10.47, 7.46], [2.5, 8.72, 2.11], [0.41, 7.96, 0.36], [4.09, 0.66, 7.79], [8.29, 9.37, 10.62], [4.19, 1.18, 5.21], [0.04, 2.83, 1.97], [5.37, 4.33, 6.57], [9.42, 1.15, 3.74], [3.37, 0.45, 2.59], [1.79, 6.66, 4.62], [3.72, 3.23, 2.2], [7.66, 6.06, 3.65], [10.54, 5.82, 2.72], [0.37, 10.57, 1.83], [8.87, 3.73, 3.44], [10.0, 2.28, 6.08]], "Sn": [[7.08, 10.7, 1.03], [6.33, 0.49, 8.27], [2.22, 10.51, 1.02], [3.96, 9.24, 3.37], [7.87, 8.2, 9.05], [9.77, 0.64, 9.3], [3.06, 2.21, 3.8], [1.06, 4.57, 1.55], [0.37, 10.42, 3.9], [7.19, 3.9, 7.44], [4.33, 2.62, 6.71], [3.36, 10.16, 6.29], [10.66, 3.06, 4.26], [6.82, 7.88, 2.72], [9.7, 8.8, 1.44], [2.62, 5.03, 8.76], [9.97, 8.54, 6.72], [8.51, 1.03, 5.74], [2.2, 1.3, 8.79], [1.88, 8.84, 8.84], [4.37, 5.5, 2.63]]}}, "density": {"method": "The volume that VASP's r²SCAN+rVV10 gave after the learned potential's quench.", "known_error": "It was 4% from the measured density (root mean square) in 45 oxide glasses and dense films.", "g_per_cm3": 5.82}, "thermal_conductivity": {"method": "Calculated by the harmonic theory of Allen and Feldman, in r²SCAN+rVV10 without spin, by our plane-wave PAW DFT code. That relaxed the cell's atoms again at its volume, to 0.003 eV/Å, and found its force constants by perturbation theory, at 500 eV and Γ. They were interpolated to 4×4×4 wavevectors, with the long-ranged forces of the Born charges. A mode's diffusivity sums its couplings to the others by the heat flux, and we gave that sum's delta function a Gaussian's standard deviation of 1.2 meV, which is four spacings of the lower half of the modes. The modes have Bose–Einstein statistics, and the structure is frozen at every temperature. Anharmonicity, the long free paths of sound waves, any electrons' heat and a film's interfaces are left out.", "known_error": "It usually reads low, and it failed its check on films. For about 55 bulk oxide glasses at room temperature, it gave a median 0.8 of the measured value, and 0.65 to 1.1 for eight in ten. About a quarter of those were measured as diffusivities, which we multiplied by our own heat capacities. For 19 oxide and nitride films the median was 0.8 too, but that range was 0.5 to 1.6, and it predicted the changes between one laboratory's films no better than assuming none. In–Zn and In–Ga–Zn oxides read 0.45 to 0.75, and no oxide of Hf or Zr could be checked. Other temperatures are nearly unchecked, and the cold values can be much lower still, as Si₃N₄'s was at 100 K.", "at_300_k_w_per_m_k": 0.875, "along_x_y_and_z_at_300_k_w_per_m_k": [0.856, 0.87, 0.901], "by_temperature_w_per_m_k": {"100 K": 0.426, "150 K": 0.599, "200 K": 0.724, "250 K": 0.812, "300 K": 0.875, "400 K": 0.954, "500 K": 0.998, "600 K": 1.02}}, "dielectric_response": {"method": "Perturbation theory in r²SCAN+rVV10 by our DFT code, on a shifted 2×2×2 mesh, with the ions' part from the harmonic modes at Γ. One soft mode can dominate that part in a cell.", "known_error": "These weren't themselves checked against measurements. In 356 oxide cells both constants were a median 2% above those of a method in VASP, whose static constant erred by about 25% against measured oxides. That one was 1.6 to 1.8 times too high for five of nine films with much La or Zr, and only 0.4 to 0.6 of the four highest measured constants, those of Nb₂O₅, SrTa₂O₆, LaLuO₃ and a bismuth borate.", "electronic_dielectric_constant": 3.92, "static_dielectric_constant": 13.5, "mean_born_charges_e": {"Al": 3.0, "Ga": 3.1, "O": -2.02, "Sn": 4.03}}, "run_times": ["r²SCAN+rVV10 relaxation, perturbation theory with a field and Allen–Feldman sums in our DFT code (103 atoms): 589 s on 16 vCPUs (AMD EPYC)."]}